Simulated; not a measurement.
{"material": "amorphous LaAlO₃", "defect": "C in place of Al", "method": "These results are calculated by density functional theory, in the hybrid HSE06 unless a key names another functional. The film is modelled by 6 periodic cells, with no surface, which were chosen from 8 for a low energy and a wide gap. First the learned potential PET-MAD-S 1.6 quenched them from the melt at about 60 K/ps, with springs to keep hot anions from pairing. r²SCAN then aged each by keeping whichever of over 100 local disturbances lowered it, and r²SCAN+rVV10 relaxed it to zero stress. Plain r²SCAN then relaxed its atoms once more. Each site is a random Al atom of a cell. The film only relaxes about the defect, and isn't melted or annealed with it, so an impurity that was there during growth may be bonded otherwise. Our plane-wave PAW DFT code relaxed each charge at fixed volume and spin, first in r²SCAN (500 eV) from distorted starts and from the neighbouring charges' structures, and then in HSE06 (450 eV) from the best of those, at the k-point (¼, ¼, ¼), with Γ too for the band edges. Spin–orbit coupling and zero-point motion are left out. Charged cells have Kumagai and Oba's correction, and vertical levels that of Gake et al., both in our own code, with the film's dielectric constants from perturbation theory in r²SCAN, at Γ in one to three of its cells.", "known_error": "In our tests, mostly on vacancies, H and main-group guests in oxides and nitrides, a site's thermodynamic level in HSE06 moved by 0.05 eV in VASP at the same structures (root mean square), by 0.2 in a cell four times as large, and by 0.2 with 60% more starts, which moved a mean of six sites by 0.1. Most hardly moved, and a few by 1 eV or more. Those starts moved HSE06's vertical levels by 0.4 eV, and formation energies in both HSE06 and r²SCAN by 0.2, apart from two sites in Si₃N₄. Where we compared them, HSE06's gaps of such cells lay from about 1.5 eV under measured ones (SiO₂ and AlN) to about 1 over (Nb₂O₅), so whether a level near an edge is in a real film's gap isn't settled.", "check_against_measurements": "In HSE06, eleven vertical levels in amorphous oxides were 0.9 eV from measured absorption, photoemission and detrapping energies (root mean square), which misses our bar of 0.6, though an absorption also has the attraction that these leave out. The error in a change was 1.2 eV, against 2.1 for predicting none. HSE06's thermodynamic levels in two silicate glasses failed against redox potentials in melts: under 80% of pairs were in order, and changes were worse than predicting none. A melt compensates each charge and these cells don't, and the errors follow the defect's charge, by about 1 eV for each unit.", "definitions": "A level is the Fermi level at which two relaxed charges are equal in energy, whatever barrier lies between them. A vertical level keeps the atoms of its first charge, and has no attraction between electron and hole. Each method's edges are its own highest filled and lowest empty levels of the same cell with nothing added. They can be tail states, and they and the film's own traps can lie on the miscoordinated atoms that a fast quench leaves. U is the level at which a charge gains an electron less that at which it loses one. It is given only at sites where every carrier is on or beside the defect, and the spin on the C changes in both steps with no bond between anions made or broken, so its mean needn't be the difference of the mean levels. A carrier counts as spread if under about half of it lies in a sphere of 15 atoms' volume. So small a cell can't hold a shallow, hydrogen-like state. A state with no unpaired electron is spin-restricted. Each method has its own state of each charge, which is the lowest that it found, except that one with a spread carrier has to be 0.7 eV lower to count, and one with a carrier trapped elsewhere 0.5 eV. Charges that weren't tried can be lower, as the film itself can trap further carriers. A bond is any contact within 0.45 Å of the covalent radii's sum that no third atom bridges at over 80°. Formation energies have the Fermi level at the method's own valence edge, and exchange atoms with graphite and fcc Al. They leave out what the glass itself gained, where undoing the defect shows a gain. If the C held all the change, its formal valence would be the charge plus 3. An atom's spin or share is that in its Voronoi cell.", "charges_tried": ["+1", "0", "−1"], "site": "6 of 6", "place_angstrom": [0.14, 8.69, 5.21], "bonds_of_the_Al_that_was_there_in_r2scan": "O at 1.74, O at 1.75, O at 1.76, O at 1.80 Å", "the_host_cells_atoms_by_number_of_bonds_in_r2scan": {"Al": {"4": 16, "5": 5}, "La": {"6": 9, "7": 7, "8": 5}, "O": {"3": 21, "4": 41, "5": 1}}, "structure_before_relaxing_made_from_the_r2scan_host": {"lattice_angstrom": [[11.279, -0.109, -0.594], [-0.114, 11.239, 0.121], [-0.589, 0.108, 11.997]], "positions_angstrom": {"Al1": [9.94, 8.57, 10.46], "Al2": [1.31, 3.86, 5.98], "Al3": [10.45, 3.43, 3.3], "Al4": [5.85, 9.24, 1.19], "Al5": [9.59, 3.07, 6.33], "Al6": [3.1, 6.09, 8.29], "Al7": [7.46, 5.96, 12.18], "Al8": [9.51, 1.26, 1.74], "Al9": [6.97, 2.63, 9.95], "Al10": [7.73, 1.95, 4.01], "Al11": [1.02, 6.56, 10.64], "Al12": [4.09, 8.03, -1.28], "Al13": [3.2, 5.83, 5.51], "Al14": [5.57, 4.39, 4.13], "Al15": [6.9, 6.48, 2.33], "Al16": [8.65, 10.23, 0.07], "Al17": [3.39, 0.26, 1.31], "Al18": [0.38, 6.06, 7.49], "Al19": [2.9, 1.43, 7.67], "Al20": [5.07, 5.32, 10.15], "La21": [3.29, 6.24, 1.86], "La22": [3.0, 9.24, 7.44], "La23": [2.47, 3.36, 10.62], "La24": [6.49, 8.39, 9.4], "La25": [5.67, 3.47, 7.23], "La26": [9.36, 8.52, 7.25], "La27": [5.06, 0.09, 10.19], "La28": [9.08, 5.77, 5.07], "La29": [-0.38, 6.76, 2.0], "La30": [3.41, 9.26, 3.7], "La31": [6.19, -0.03, 6.46], "La32": [8.96, 0.56, 8.91], "La33": [5.91, 2.95, 1.12], "La34": [8.55, 9.72, 3.63], "La35": [10.47, 3.39, 11.4], "La36": [0.28, 0.66, 5.88], "La37": [0.44, 10.24, 2.09], "La38": [1.14, 11.13, 10.22], "La39": [2.35, 2.95, 2.93], "La40": [5.87, 7.34, 5.69], "La41": [8.49, 5.42, 9.06], "O42": [10.05, 6.24, 7.57], "O43": [7.8, 10.11, 7.71], "O44": [4.28, 4.52, 11.52], "O45": [10.02, 9.05, 0.05], "O46": [1.57, 4.68, 1.62], "O47": [5.45, 8.87, -0.49], "O48": [0.56, 2.77, 4.67], "O49": [4.42, 1.54, 6.82], "O50": [6.34, 4.17, 9.41], "O51": [10.55, 2.68, 1.72], "O52": [10.29, 0.15, 2.89], "O53": [5.69, 7.78, 2.22], "O54": [6.78, 5.72, 3.92], "O55": [6.08, 1.93, 11.24], "O56": [4.24, 6.98, 9.54], "O57": [7.68, 0.33, 4.65], "O58": [6.68, 1.51, 8.58], "O59": [2.32, 4.55, 4.65], "O60": [10.34, 9.75, 5.46], "O61": [2.46, 0.36, 2.83], "O62": [4.8, 9.48, 5.58], "O63": [2.11, 10.65, 0.44], "O64": [2.74, 9.44, 9.84], "O65": [7.03, 6.85, 7.61], "O66": [8.15, 7.94, 5.11], "O67": [3.2, 1.43, 9.42], "O68": [1.76, 11.21, 7.68], "O69": [3.74, 1.91, 0.81], "O70": [6.9, 5.05, 1.28], "O71": [7.93, 1.84, 2.27], "O72": [5.0, 10.03, 8.38], "O73": [-0.17, 7.5, 11.46], "O74": [1.76, 8.05, 2.31], "O75": [3.71, 7.02, 6.89], "O76": [9.73, 0.44, 0.22], "O77": [6.35, 2.88, 4.53], "O78": [10.95, 4.28, 6.1], "O79": [9.6, 5.23, -0.3], "O80": [10.29, 5.15, 3.21], "O81": [9.19, 2.9, 4.52], "O82": [7.48, 9.91, 1.35], "O83": [4.47, 4.18, 2.79], "O84": [6.51, 6.32, 10.75], "O85": [10.36, 9.87, 9.31], "O86": [1.48, 6.78, 8.87], "O87": [7.29, 10.44, 10.52], "O88": [0.49, 1.96, 10.84], "O89": [10.61, 8.47, 3.05], "O90": [1.66, 9.57, 5.23], "O91": [8.7, 2.83, 9.94], "O92": [10.01, 1.5, 6.92], "O93": [2.48, 7.03, 11.57], "O94": [4.65, 10.42, 1.75], "O95": [8.7, 7.77, 9.56], "O96": [3.88, 4.6, 8.82], "O97": [0.07, 7.25, 6.17], "O98": [4.83, 4.97, 5.63], "O99": [0.63, 4.86, 10.64], "O100": [8.22, 4.0, 6.88], "O101": [8.39, 7.03, 1.53], "O102": [3.68, 6.97, 4.21], "O103": [1.99, 5.31, 6.94], "O104": [1.78, 2.51, 6.96], "C105": [0.14, 8.69, 5.21]}}, "gap_in_hse06_ev": 5.2, "gap_in_r2scan_ev": 4.15, "levels": [{"charges": "+1/0", "above_valence_edge_in_hse06_ev": 4.37, "below_conduction_edge_in_hse06_ev": 0.83, "above_valence_edge_in_r2scan_ev": 3.68}, {"charges": "0/−1", "above_valence_edge_in_hse06_ev": 2.93, "below_conduction_edge_in_hse06_ev": 2.27, "above_valence_edge_in_r2scan_ev": 2.25}, {"charges": "+1/−1", "above_valence_edge_in_hse06_ev": 3.65, "below_conduction_edge_in_hse06_ev": 1.55, "above_valence_edge_in_r2scan_ev": 2.97}], "vertical_levels": [{"from_charge": "0", "to_charge": "+1", "above_valence_edge_in_hse06_ev": 1.64, "below_conduction_edge_in_hse06_ev": 3.56}, {"from_charge": "−1", "to_charge": "0", "above_valence_edge_in_hse06_ev": 0.26, "below_conduction_edge_in_hse06_ev": 4.94}], "u_by_charge_in_hse06_ev": {"0": -1.43}, "states_in_hse06": [{"charge": "+1", "unpaired_electrons": 0, "lowest_of_the_charges_tried_at_fermi_levels": "below 3.65 eV", "formation_energy_in_r2scan_ev": 3.45, "correction_included_in_hse06_ev": 0.1, "bonds_of_the_added_C": "O at 1.26, O at 1.28, O at 1.30 Å", "unpaired_electrons_tried_in_either_method": [0], "starts": {"HSE06": 1, "r²SCAN": 13}, "largest_force_ev_per_angstrom": 0.041, "relaxed_positions_of_atoms_that_moved_over_0.15_angstrom": {"Al4": [5.68, 9.15, 1.22], "Al5": [9.75, 3.16, 6.28], "Al6": [3.25, 6.22, 8.26], "Al8": [9.49, 1.12, 1.95], "Al10": [7.73, 2.14, 4.09], "Al13": [3.2, 6.03, 5.51], "Al14": [5.55, 4.61, 4.06], "Al15": [6.84, 6.42, 2.19], "Al16": [8.55, 10.06, 0.2], "Al17": [3.24, 0.17, 1.51], "Al19": [3.18, 1.4, 7.29], "La21": [3.15, 6.49, 2.0], "La22": [2.54, 9.26, 7.7], "La23": [2.41, 3.38, 9.98], "La25": [5.94, 3.79, 7.15], "La26": [9.64, 8.78, 7.34], "La28": [9.13, 5.94, 4.94], "La29": [-0.44, 6.6, 1.91], "La30": [3.45, 9.62, 4.14], "La31": [6.09, 0.03, 6.6], "La33": [5.78, 2.92, 1.04], "La34": [7.89, 10.02, 3.84], "La37": [0.32, 10.12, 2.24], "La38": [1.02, 11.13, 10.35], "La39": [2.38, 3.1, 2.9], "La40": [5.97, 7.44, 5.76], "La41": [8.59, 5.49, 8.97], "O42": [10.14, 6.49, 7.22], "O44": [4.18, 4.28, 11.24], "O45": [9.88, 8.82, 0.18], "O46": [1.41, 4.77, 1.67], "O49": [4.72, 1.96, 6.76], "O50": [6.5, 4.14, 9.47], "O51": [10.55, 2.52, 1.78], "O52": [10.12, -0.03, 3.22], "O53": [5.53, 7.56, 1.97], "O54": [6.8, 5.91, 3.88], "O57": [7.65, 0.64, 4.96], "O59": [2.34, 4.71, 4.65], "O60": [11.6, 10.14, 7.13], "O61": [2.33, 0.19, 3.05], "O62": [5.62, 9.64, 4.95], "O63": [1.89, 10.75, 0.6], "O64": [2.61, 9.44, 9.97], "O65": [6.88, 6.59, 7.67], "O66": [8.28, 8.16, 5.24], "O67": [3.11, 1.13, 9.06], "O68": [2.77, 11.18, 6.4], "O69": [3.72, 1.81, 1.22], "O71": [7.88, 1.69, 2.4], "O72": [4.92, 9.91, 8.33], "O74": [1.37, 8.03, 2.31], "O75": [3.7, 7.27, 6.88], "O76": [9.71, 0.16, 0.53], "O77": [6.41, 3.18, 4.48], "O78": [11.1, 4.39, 6.08], "O79": [9.59, 5.13, -0.41], "O82": [7.31, 9.81, 1.47], "O83": [4.44, 4.4, 2.73], "O85": [10.22, 10.0, 9.65], "O87": [7.23, 10.32, 10.61], "O88": [0.66, 2.07, 10.76], "O89": [10.69, 7.79, 3.9], "O90": [1.03, 9.34, 4.95], "O91": [8.76, 2.63, 10.07], "O92": [10.16, 1.59, 6.87], "O94": [4.42, 10.2, 1.93], "O95": [8.74, 7.8, 9.4], "O96": [4.11, 4.73, 8.63], "O97": [0.81, 7.53, 6.19], "O98": [4.85, 5.22, 5.56], "O100": [8.42, 4.09, 6.92], "O101": [8.38, 6.88, 1.48], "O102": [3.55, 7.29, 4.27], "C105": [0.4, 8.24, 5.18]}}, {"charge": "0", "unpaired_electrons": 1, "carriers": "on or beside the defect", "formation_energy_in_r2scan_ev": 7.13, "bonds_of_the_added_C": "O at 1.36, O at 1.37, O at 1.37 Å", "atoms_with_most_spin": [{"atom": "C105", "spin": 0.62}, {"atom": "O90", "spin": 0.11, "from_the_added_atom_angstrom": 1.4, "bonds": "C at 1.37, La at 2.48, La at 2.61, La at 2.64 Å"}, {"atom": "O89", "spin": 0.1, "from_the_added_atom_angstrom": 1.4, "bonds": "C at 1.36, La at 2.48, La at 2.58, La at 2.62 Å"}], "other_minima": [{"uncorrected_energy_over_this_in_hse06_ev": -0.09, "unpaired_electrons": 1, "carriers": "some trapped elsewhere in the film"}], "unpaired_electrons_tried_in_either_method": [1], "starts": {"HSE06": 3, "r²SCAN": 23}, "largest_force_ev_per_angstrom": 0.02, "relaxed_positions_of_atoms_that_moved_over_0.15_angstrom": {"Al2": [1.15, 3.8, 6.28], "Al5": [9.4, 2.95, 6.33], "Al6": [2.93, 5.98, 8.36], "Al11": [1.16, 6.57, 10.91], "Al13": [3.31, 5.84, 5.39], "Al18": [0.13, 5.5, 8.26], "Al19": [2.9, 1.24, 7.49], "La21": [3.24, 6.15, 1.74], "La22": [3.09, 9.1, 7.64], "La23": [2.61, 3.32, 10.44], "La30": [3.29, 9.18, 3.65], "La35": [10.59, 3.59, 11.26], "La37": [0.41, 10.4, 2.08], "La39": [2.2, 3.07, 3.19], "O42": [10.67, 4.8, 9.12], "O46": [1.35, 4.91, 2.16], "O52": [10.18, 0.21, 2.97], "O59": [2.2, 4.58, 5.08], "O60": [10.56, 9.47, 5.26], "O61": [2.49, 0.7, 2.63], "O62": [4.64, 9.39, 5.65], "O64": [2.81, 9.57, 9.9], "O67": [3.21, 1.33, 9.22], "O68": [1.82, 10.98, 7.42], "O69": [4.12, 1.51, 0.21], "O73": [-0.15, 7.45, 11.61], "O75": [3.31, 6.84, 6.84], "O78": [10.75, 4.1, 6.24], "O80": [10.19, 5.18, 3.34], "O86": [1.45, 6.74, 9.15], "O88": [0.63, 2.07, 10.8], "O89": [10.62, 8.59, 3.16], "O90": [1.11, 9.93, 4.55], "O92": [9.83, 1.35, 6.86], "O93": [2.57, 7.34, 11.72], "O94": [4.54, 10.29, 1.84], "O95": [8.83, 7.79, 9.47], "O96": [4.05, 4.67, 8.78], "O97": [-1.1, 6.62, 7.62], "O99": [1.4, 4.95, 11.54], "O103": [1.68, 4.84, 7.68], "O104": [1.67, 2.25, 6.87], "C105": [0.07, 9.09, 4.84]}}, {"charge": "−1", "unpaired_electrons": 0, "carriers": "on or beside the defect", "lowest_of_the_charges_tried_at_fermi_levels": "above 3.65 eV", "formation_energy_in_r2scan_ev": 9.38, "correction_included_in_hse06_ev": 0.08, "bonds_of_the_added_C": "O at 1.30, O at 1.31, La at 2.81 Å", "unpaired_electrons_tried_in_either_method": [0, 2], "starts": {"HSE06": 1, "r²SCAN": 30}, "largest_force_ev_per_angstrom": 0.037, "relaxed_positions_of_atoms_that_moved_over_0.15_angstrom": {"Al1": [10.09, 8.51, 10.52], "Al2": [1.19, 3.8, 6.26], "Al5": [9.43, 3.0, 6.26], "Al6": [2.93, 5.96, 8.4], "Al8": [9.38, 1.37, 1.7], "Al10": [7.59, 2.05, 3.92], "Al11": [1.21, 6.43, 11.0], "Al13": [3.33, 5.98, 5.44], "Al14": [5.62, 4.61, 4.08], "Al17": [3.69, 0.43, 1.19], "Al18": [0.13, 5.44, 8.31], "Al19": [2.96, 1.16, 7.29], "Al20": [5.15, 5.27, 10.03], "La21": [3.22, 6.6, 2.04], "La22": [3.13, 9.11, 7.71], "La23": [2.5, 3.25, 10.06], "La24": [6.64, 8.42, 9.5], "La30": [3.26, 9.62, 3.88], "La32": [9.16, 0.61, 8.95], "La33": [5.69, 2.93, 0.99], "La34": [8.23, 9.95, 3.59], "La35": [10.59, 3.5, 11.21], "La36": [0.31, 0.66, 5.58], "La37": [0.27, 10.33, 2.26], "La38": [1.34, 11.16, 10.64], "La39": [2.34, 3.31, 3.15], "La40": [5.94, 7.49, 5.7], "O42": [10.62, 4.65, 9.09], "O43": [7.93, 10.17, 7.78], "O44": [4.29, 4.3, 11.24], "O46": [1.41, 5.16, 2.15], "O49": [4.51, 1.57, 6.62], "O52": [10.0, 0.26, 2.98], "O54": [6.87, 5.88, 3.91], "O55": [6.24, 1.98, 11.28], "O57": [7.44, 0.45, 4.62], "O59": [2.25, 4.69, 5.15], "O60": [10.68, 9.37, 5.18], "O61": [3.83, 1.82, 2.21], "O63": [1.99, 11.02, 0.97], "O65": [7.11, 7.05, 7.58], "O66": [8.03, 8.27, 5.14], "O67": [3.12, 1.11, 9.03], "O68": [2.05, 10.88, 6.9], "O69": [4.13, 1.08, -0.36], "O71": [7.77, 1.87, 2.19], "O72": [5.12, 9.89, 8.45], "O73": [-0.09, 7.38, 11.67], "O74": [1.65, 8.36, 2.57], "O75": [3.21, 6.89, 6.93], "O77": [6.29, 3.07, 4.45], "O78": [10.78, 4.16, 6.17], "O83": [4.37, 4.6, 2.87], "O85": [10.6, 9.87, 9.46], "O86": [1.44, 6.63, 9.24], "O88": [0.48, 1.95, 10.56], "O89": [10.33, 8.45, 3.23], "O90": [1.57, 11.12, 3.99], "O92": [9.82, 1.41, 6.81], "O93": [2.61, 7.22, 11.78], "O94": [4.59, 10.3, 1.89], "O95": [8.91, 7.77, 9.5], "O96": [4.1, 4.64, 8.62], "O97": [-1.11, 6.58, 7.75], "O98": [4.94, 5.2, 5.61], "O99": [1.35, 4.73, 11.41], "O102": [3.66, 7.25, 4.31], "O103": [1.68, 4.72, 7.79], "O104": [1.71, 2.23, 6.81], "C105": [-0.74, 8.37, 5.09]}}]}